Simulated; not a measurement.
{"formula": "Cs2AgAuH6", "space_group": "I4/mmm", "property": "electric field gradients and quadrupole couplings", "method": {"name": "r²SCAN", "program": "dft", "known_error": "These runs use's own PAW data, which differ from the ground state's."}, "notes": ["The gradients are for atoms at rest. Vzz is the tensor's principal value of largest size. A coupling is the size of eQVzz/h, for the isotope's tabulated quadrupole moment Q (Stone, IAEA, INDC(NDS)-0833, 2021). A site's number counts its element's sites in the structure's order.", "Spin–orbit coupling is left out, which can move the gradients at and beside Au. In our tests it moved some heavy elements' by next to nothing, and Bi's in Bi₂Se₃ by over half.", "Our tests had no ²H.", "The remaining notes are on the crystal's structure and ground state.", "The gap in r²SCAN is typically 20 to 30% too narrow, by our tests."], "structure": {"cell": {"a": 6.289, "c": 9.523}, "sites": [["Cs", "4d", 0, 0.5, 0.25], ["Ag", "2a", 0, 0, 0], ["Au", "2b", 0, 0, 0.5], ["H", "4e", 0, 0, 0.1778], ["H", "8h", 0.3155, 0.3155, 0]], "relaxed_in": "r²SCAN", "starting_structure": "a calculated one, made by putting other elements into a structure from the Materials Project or the Crystallography Open Database and relaxing it with the learned potential PET-OMat"}, "values": {"sites": {"Cs": {"Vzz_1e21_V_per_m2": 0.86, "asymmetry": 0.0, "isotope": "133Cs", "quadrupole_coupling_size_MHz": 0.071, "highest_NQR_line_MHz": 0.015}, "Ag": {"Vzz_1e21_V_per_m2": -36.3, "asymmetry": 0.0}, "Au": {"Vzz_1e21_V_per_m2": 87.0, "asymmetry": 0.0, "Vzz_axis": "along c", "isotope": "197Au", "quadrupole_coupling_size_MHz": 1151, "highest_NQR_line_MHz": 576}, "H1": {"Vzz_1e21_V_per_m2": 0.74, "asymmetry": 0.0, "isotope": "2H", "quadrupole_coupling_size_MHz": 0.051, "highest_NQR_line_MHz": 0.039}, "H2": {"Vzz_1e21_V_per_m2": 1.12, "asymmetry": 0.05, "isotope": "2H", "quadrupole_coupling_size_MHz": 0.077, "highest_NQR_line_MHz": 0.059}}}, "ground_state": {"method": "r²SCAN", "program": "dft", "energy_above_hull_meV_per_atom": 6, "magnetic_order": "none"}, "notes_on_the_results": {"notes": ["By Löwdin's projections in the DFT code, Au's d orbitals hold 9.40 electrons, and dxy + dx²−y² − (dxz + dyz)/2 − dz² is −0.38, with z along the axis of Vzz. These counts move charge from anions to cations, so they compare only between sites with like neighbours, and to about 0.03 electron. A positive imbalance makes Vzz more positive, but uneven p orbitals, which aren't counted, often outweigh it.", "The gradient at Au is less sure than the known error says. Those of linear gold(I) were 11 to 38% too small, and those of square-planar gold(III) up to 1.9 mm/s off, most of all where the measured one is near zero."]}, "run_times": {"this_property": ["r²SCAN single point with electric field gradients (10 atoms, 200 k-points): 19 s on 4 vCPUs (Intel Xeon).", "r²SCAN single point (10 atoms, 200 k-points): 15 s on 4 vCPUs (Intel Xeon).", "Together these used 2.3 vCPU-minutes."]}}